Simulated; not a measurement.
{"formula": "SrPdSi2", "space_group": "Cmcm", "property": "optical response and colour of a metal", "method": {"name": "r²SCAN", "program": "dft", "known_error": "In our tests on 21 metals, its reflectance near 633 nm missed the measured one by 4 percentage points in the median, but by 19 to 28 in copper, TiN and AuAl₂, and in an earlier test by 38 in VN."}, "notes": ["The spectrum is that of independent particles, without local fields or spin–orbit coupling. The free electrons' damping isn't calculated, but taken as 0.1 eV. The transitions between bands are smeared by 0.1 eV, and their lifetimes, which would smooth peaks and dips, are left out.", "A reflectance is a flat surface's at normal incidence, and the colour is that of its mirror reflection in daylight. They and ε are means over polarisations. The film is free-standing and has that mean ε, and the sunlight is AM1.5G. The sphere is far smaller than the wavelength, and a value for a range is a mean over photon energy. The dip is the lowest clear local minimum from 390 to 750 nm, and its place is only rough.", "The lowest plasmon is taken as the first energy at which ε₁ rises through zero with an ε₂ under 2, or under 5 if that zero is sharp. The strongest peak of energy loss can lie far higher. Over 8 eV ε₁ often grazes zero, so the plasmon can be many eV wide, and another zero could have counted. Its energy hasn't been tested against measurement."], "values": {"unscreened_plasma_energy_of_free_electrons_eV": 4.93, "least_unscreened_plasma_energy_over_polarisations_eV": 3.35, "polarisation_of_plasmon_and_onset": "along c", "lowest_plasmon_eV": 14.65, "interband_onset_eV": null, "reflectance_percent": {"450 nm": 35, "550 nm": 39, "633 nm": 49, "650 nm": 50}, "permittivity_at_633_nm": {"ε1": -2.8, "ε2": 9.7}, "dip_in_reflectance": {"wavelength_nm": 460, "reflectance_percent": 34}, "interband_ε2": {"0.5 eV": 39, "0.75 eV": 32, "1 eV": 22, "1.25 eV": 14, "1.5 eV": 11, "2 eV": 9.0, "3 eV": 9.4, "5 eV": 6.4}, "plasmonic_quality_−ε1/ε2_at_633_nm": 0.29, "colour_CIELAB": {"L*": 70, "a*": 6, "b*": 8, "C*": 10}, "sunlight_absorbed_by_an_opaque_piece_percent": 44, "daylight_through_a_10_nm_film_percent": 47, "width_of_hyperbolic_range_eV": 0.0, "absorption_of_a_small_sphere_in_water_um2_per_um3": {"400 to 700 nm": 24, "700 to 1350 nm": 8.8}, "mean_interband_ε2_from_800_to_2500_nm": 22}, "structure": {"cell": {"a": 4.419, "b": 17.749, "c": 4.099}, "sites": [["Sr", "4c", 0, 0.1057, 0.25], ["Pd", "4c", 0, 0.3217, 0.25], ["Si", "4c", 0, 0.4625, 0.25], ["Si", "4c", 0, 0.7519, 0.25]], "relaxed_in": "r²SCAN", "starting_structure": "a calculated one from the Alexandria database"}, "ground_state": {"method": "r²SCAN", "program": "dft", "energy_above_hull_meV_per_atom": 43, "magnetic_order": "none"}, "notes_on_the_results": {"notes": ["The free electrons' plasma energy is 4.93 eV (5.1 along a, 3.4 along b and 5.9 along c). The plasmon is given for light polarised along c, where the crystal conducts best. That polarisation's ε₁ first rises through zero at 2.21 eV, but with an ε₂ of 6.7 that is too damped to count as a plasmon. The lowest zero that is sharp, or has little loss, is the plasmon at 14.65 eV.", "Up to 8 eV, the mean ε₂ of the transitions between bands has a local peak of 9.9 at 3.2 eV. For light polarised along c, the ε₂ of the transitions between bands is already over 1 at 0.3 eV, the lowest energy that is looked at, so no onset is given. A clear window, in which it stays under 1 just above the plasmon, is looked for only where the plasmon lies under 5 eV.", "At 633 nm, by axis, ε is −3.9 + 11i along a, 0.10 + 9.4i along b and −4.7 + 8.4i along c. Depending on the polarisation, it reflects 53% along a, 41% along b and 54% along c, a contrast of 13 points.", "Between 0.5 and 5 eV, a small sphere of it in water absorbs with its most prominent peak at 2.56 eV, where its cross-section for each volume is 28 μm² per μm³ and ε is −0.92 + 5.9i for the polarisation that absorbs most. By 5 eV that cross-section has risen further, to 65. The sphere's plasmon needs ε₁ near −3.5 and a small ε₂.", "From 3.17 eV to 7.11 eV, ε₁ is negative for one polarisation and positive for another, and that is the widest of several such stretches. But to count as hyperbolic it has to be larger in size than ε₂ in both, and no such range is 0.05 eV wide. Within that stretch it comes nearest at 3.40 eV, where ε is 2.5 + 6.3i along a, 3.1 + 11i along b and −2.8 + 11i along c."]}, "run_times": {"this_property": ["r²SCAN single point with independent-particle optics (8 atoms, 384 k-points, 192-point k-mesh for the optics, 105 bands, k·p interpolation between the k-points): 75 s on 4 vCPUs (AMD EPYC)."]}}